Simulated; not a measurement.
{"material": "amorphous SiO₂/largely crystalline HfO₂ with an oxide layer of Nb", "family": "dipole layers between amorphous silica and largely crystalline hafnia", "design": {"dopant": "Nb", "codopant": null, "share": 50}, "added_cations_1e14_per_cm2": {"Nb": 7.26}, "method": "Learned potentials made this structure. NEP89 quenched the two films, and PET-MAD relaxed them, and then, with every mass set to 25 u, melted the middle of the stack at 5000 K, held it at 3200 K for 4.5 ps, cooled it to 1400 K in 9 ps and then to 100 K, and relaxed it. r²SCAN at 500 eV (PAW, Γ point, dipole correction) then relaxed it for up to 12 steps, towards 0.12 eV/Å. Atoms tagged 0 stayed where the potentials put them, and those tagged 2 moved as one body. The undoped stacks' and crystalline oxides' values were calculated beforehand in the DFT code, with the same PAW files. A threshold shift is the vacuum step of a blank, which is the same stack with a layer of HfO₂, less this stack's.", "check_against_measurements": "This method missed its check: for six elements, differences between mean shifts were 0.32 V off, where 0.25 was allowed and predicting no change gives 0.44. That supports a large change's direction, and not its size. The other quantities are unchecked. No measured shift was compared for Nb.", "limits": "There is no silicon channel, gate metal or fixed charge, and the layer was put at the interface by hand. The potentials have no explicit long-range electrostatics. PET-MAD's energies favour large dipoles more than r²SCAN's do, so it probably exaggerates differences between layers. The slab's free faces can set its gap. The melt's height is fixed by an assumed volume for each oxide, which the added thickness mostly repeats.", "note": "This is one small glass. Its step scatters from glass to glass by 0.6 to 1.2 V, depending on the layer, so only the mean of many is a prediction. A state's shares are as the DFT code divides it among the atoms, and another division would give other shares.", "zero_of_the_shifts": "The blank only adds HfO₂ to HfO₂, which should shift nothing, yet its vacuum step lies 0.26 ± 0.05 V from that of the stack with no layer, for an unknown cause. So the zero of these shifts is unsure by about that much, and those from the blank were mostly more negative than the measured ones. This layer's mean shift is negative from the blank and positive from the stack with no layer, so the calculation doesn't show which way it moves a threshold.", "threshold_shift_of_all_cells_V": {"mean": -0.194, "standard_error": 0.054, "cells": 128, "mean_from_the_stack_with_no_layer": 0.071}, "r2SCAN": {"vacuum_step_hafnia_less_silica_eV": -1.674, "slab_gap_eV": 2.333, "highest_filled_state_shares": {"O": 0.94, "Si": 0.03, "Hf": 0.03, "Nb": 0.0}, "lowest_empty_state_shares": {"O": 0.34, "Si": 0.0, "Hf": 0.03, "Nb": 0.63}, "threshold_shift_V": 0.181, "largest_force_left_eV_per_angstrom": 0.205, "dopants": {"Nb": {"effective_coordination_number": 4.53, "oxygen_bond_angstrom": 1.907, "share_of_its_oxygens_on_Si": 0.29, "share_of_its_oxygens_on_Hf": 0.48}}, "Si_O_Si_bridges": 41, "oxygens_on_one_Si": 14, "O_O_bonds": 0}, "HSE06_on_that_structure": {"vacuum_step_hafnia_less_silica_eV": -1.777, "slab_gap_eV": 3.42}, "structure_from_the_learned_potentials": {"cell_angstrom": [10.5, 10.5, 30.0], "elements": "O Si Si O O Si Si O O Si O O Si O O O O O Si O O O O O O O O O Si O O Si O O O Si Si O O O Si O O O Si O O Si O O Si Si Si O Si O O O O Si O O Si Si Si O Si Si O O O O Hf Hf O Hf Hf O O O Hf Hf O O O O O O O O O O Hf O O O Hf Hf Hf O O O O O O Hf O Hf O O O O O O O O O Hf Hf Hf O O O Hf O O O Hf O O Hf Hf Hf O O Hf O O Hf O O Hf O Hf Nb O O O O O O O Nb O O O O Nb Nb O O O Nb O Nb Nb Nb O O O O O", "tags": "1000101111101001001100001010101011101111000010000101110001101010001001101211121122121222121222211212211122211212112222212111111212112122221111221111111111111111111111111111", "positions_angstrom": [[10.379, 0.36, 9.832], [2.773, 7.508, 6.262], [5.548, 6.995, 7.066], [3.584, 1.217, 8.007], [3.902, 0.08, 10.478], [3.217, 6.475, 8.772], [10.001, 4.731, 10.716], [3.236, 5.089, 12.887], [5.019, 1.435, 12.583], [4.622, 10.492, 11.96], [10.33, 3.118, 10.671], [2.497, 7.604, 7.862], [1.743, 2.645, 15.74], [8.548, 8.969, 6.104], [0.393, 4.509, 6.841], [0.299, 1.098, 12.2], [6.854, 7.806, 7.578], [10.115, 5.268, 9.204], [3.554, 1.427, 9.636], [3.739, 9.965, 13.217], [9.142, 8.653, 8.674], [6.147, 5.694, 6.304], [2.276, 0.732, 5.875], [8.913, 0.657, 7.641], [1.146, 4.881, 18.996], [10.33, 0.14, 5.497], [2.053, 1.862, 10.147], [8.212, 4.478, 7.548], [9.54, 0.503, 13.01], [4.796, 1.503, 5.725], [8.573, 5.16, 11.365], [2.027, 4.667, 6.794], [3.086, 6.358, 10.349], [7.554, 7.833, 11.002], [4.695, 2.512, 10.024], [0.05, 9.358, 9.095], [6.007, 3.372, 9.642], [2.134, 1.592, 14.584], [5.948, 9.596, 11.747], [2.675, 9.692, 16.702], [6.69, 4.342, 7.005], [7.545, 0.778, 5.381], [4.416, 7.71, 6.11], [2.776, 3.269, 6.385], [7.405, 9.495, 11.109], [5.593, 3.934, 8.147], [2.401, 5.958, 5.826], [9.656, 5.201, 7.656], [9.346, 6.672, 7.045], [8.535, 10.087, 12.135], [8.824, 0.057, 6.109], [3.572, 4.466, 14.371], [0.814, 7.331, 11.613], [0.624, 8.325, 10.289], [1.202, 10.078, 6.202], [2.55, 5.073, 8.282], [4.798, 6.534, 8.426], [0.588, 5.726, 11.42], [6.152, 4.646, 10.643], [6.364, 1.635, 6.138], [7.469, 2.528, 9.56], [6.475, 1.238, 7.72], [0.536, 1.622, 10.672], [3.366, 1.736, 6.492], [7.773, 1.135, 8.703], [0.888, 9.844, 7.792], [3.458, 6.412, 11.937], [8.456, 7.984, 7.37], [6.737, 3.186, 5.893], [4.539, 5.641, 15.052], [7.514, 10.41, 9.766], [1.851, 8.677, 5.609], [4.747, 3.25, 20.432], [4.634, 2.25, 24.193], [5.053, 0.479, 16.087], [8.015, 3.197, 20.515], [1.193, 8.654, 20.51], [2.882, 1.102, 24.618], [2.58, 2.159, 17.057], [0.111, 2.589, 16.039], [2.88, 10.167, 23.09], [6.386, 10.166, 23.088], [2.856, 4.643, 20.918], [4.633, 3.503, 22.612], [2.923, 7.213, 17.335], [6.385, 8.793, 24.558], [9.883, 8.792, 24.57], [8.144, 8.755, 22.607], [6.395, 9.593, 17.896], [2.881, 6.354, 24.619], [2.96, 2.183, 20.216], [4.633, 0.778, 22.803], [9.881, 4.912, 23.094], [8.133, 6.031, 22.799], [6.384, 1.101, 24.616], [2.835, 9.842, 21.029], [8.054, 8.561, 20.486], [4.633, 7.5, 24.19], [4.476, 8.732, 17.226], [1.125, 8.754, 22.607], [8.135, 3.505, 22.61], [9.963, 9.997, 20.964], [6.461, 7.322, 20.641], [6.36, 2.19, 20.756], [1.132, 0.782, 22.801], [2.88, 4.914, 23.097], [4.632, 6.028, 22.804], [1.179, 3.403, 20.477], [6.386, 4.689, 20.882], [6.384, 3.542, 24.565], [1.152, 9.97, 18.843], [8.135, 0.781, 22.798], [8.81, 9.682, 18.84], [9.837, 7.417, 20.778], [1.132, 3.503, 22.614], [2.879, 8.794, 24.558], [6.383, 6.353, 24.617], [8.135, 2.248, 24.192], [6.383, 4.915, 23.094], [6.467, 5.921, 19.137], [4.634, 8.753, 22.607], [6.398, 9.815, 20.929], [2.875, 7.389, 20.441], [4.054, 1.158, 14.328], [4.921, 7.41, 18.745], [4.065, 9.891, 18.86], [9.826, 2.125, 20.901], [8.134, 7.5, 24.19], [9.975, 4.669, 20.956], [9.879, 3.54, 24.568], [2.724, 0.974, 18.612], [2.961, 5.946, 19.1], [1.13, 7.502, 24.191], [0.807, 1.958, 18.945], [9.88, 6.349, 24.619], [9.883, 10.162, 23.092], [9.883, 1.097, 24.619], [1.13, 6.029, 22.803], [4.693, 8.739, 20.48], [7.144, 2.524, 16.506], [8.295, 1.72, 18.908], [9.831, 5.978, 19.399], [2.883, 3.543, 24.569], [1.132, 2.248, 24.196], [9.854, 0.833, 19.479], [7.048, 6.069, 13.536], [5.711, 8.073, 15.74], [2.271, 7.486, 12.34], [5.043, 6.757, 11.963], [5.05, 1.915, 18.51], [8.025, 0.13, 16.32], [10.095, 9.047, 16.681], [8.123, 9.015, 17.101], [2.203, 4.165, 15.256], [0.799, 7.415, 18.72], [8.344, 7.725, 15.478], [8.611, 4.336, 14.989], [6.899, 6.132, 11.664], [9.998, 8.204, 14.61], [1.03, 7.515, 15.41], [4.633, 4.783, 18.988], [10.212, 7.677, 12.82], [6.257, 1.113, 17.367], [10.114, 10.01, 14.188], [6.242, 6.348, 15.318], [8.792, 2.694, 15.429], [1.372, 8.429, 17.137], [8.171, 7.262, 18.679], [8.772, 1.708, 13.796], [8.213, 4.697, 19.082], [6.627, 5.728, 16.968], [4.445, 3.139, 14.455]]}, "structure_after_r2SCAN": {"cell_angstrom": [10.5, 10.5, 30.0], "elements": "O Si Si O O Si Si O O Si O O Si O O O O O Si O O O O O O O O O Si O O Si O O O Si Si O O O Si O O O Si O O Si O O Si Si Si O Si O O O O Si O O Si Si Si O Si Si O O O O Hf Hf O Hf Hf O O O Hf Hf O O O O O O O O O O Hf O O O Hf Hf Hf O O O O O O Hf O Hf O O O O O O O O O Hf Hf Hf O O O Hf O O O Hf O O Hf Hf Hf O O Hf O O Hf O O Hf O Hf Nb O O O O O O O Nb O O O O Nb Nb O O O Nb O Nb Nb Nb O O O O O", "tags": "1000101111101001001100001010101011101111000010000101110001101010001001101211121122121222121222211212211122211212112222212111111212112122221111221111111111111111111111111111", "positions_angstrom": [[10.388, 0.381, 9.797], [2.773, 7.508, 6.262], [5.548, 6.995, 7.066], [3.584, 1.217, 8.007], [3.952, 0.126, 10.476], [3.217, 6.475, 8.772], [10.058, 4.758, 10.714], [3.306, 5.189, 12.842], [5.011, 1.538, 12.566], [4.646, 10.576, 11.972], [10.362, 3.148, 10.642], [2.497, 7.604, 7.862], [1.839, 2.887, 15.634], [8.548, 8.969, 6.104], [0.393, 4.509, 6.841], [0.424, 1.133, 12.101], [6.854, 7.806, 7.578], [10.115, 5.268, 9.204], [3.596, 1.459, 9.62], [3.72, 10.084, 13.2], [9.142, 8.653, 8.674], [6.147, 5.694, 6.304], [2.276, 0.732, 5.875], [8.913, 0.657, 7.641], [1.505, 5.485, 18.672], [10.33, 0.14, 5.497], [2.091, 1.913, 10.072], [8.212, 4.478, 7.548], [9.623, 0.662, 12.91], [4.796, 1.503, 5.725], [8.63, 5.211, 11.346], [2.027, 4.667, 6.794], [3.117, 6.38, 10.346], [7.596, 7.916, 10.99], [4.722, 2.549, 10.028], [0.05, 9.358, 9.095], [6.034, 3.399, 9.638], [2.072, 1.915, 14.368], [5.988, 9.685, 11.812], [3.028, 10.1, 16.09], [6.69, 4.342, 7.005], [7.545, 0.778, 5.381], [4.416, 7.71, 6.11], [2.776, 3.269, 6.385], [7.427, 9.571, 11.137], [5.593, 3.934, 8.147], [2.401, 5.958, 5.826], [9.656, 5.201, 7.656], [9.346, 6.672, 7.045], [8.568, 10.21, 12.128], [8.824, 0.057, 6.109], [3.654, 4.638, 14.339], [0.889, 7.364, 11.558], [0.689, 8.331, 10.232], [1.202, 10.078, 6.202], [2.55, 5.073, 8.282], [4.798, 6.534, 8.426], [0.651, 5.757, 11.403], [6.203, 4.703, 10.603], [6.364, 1.635, 6.138], [7.484, 2.538, 9.553], [6.475, 1.238, 7.72], [0.585, 1.661, 10.585], [3.366, 1.736, 6.492], [7.773, 1.135, 8.703], [0.888, 9.844, 7.792], [3.533, 6.503, 11.909], [8.456, 7.984, 7.37], [6.737, 3.186, 5.893], [4.623, 5.828, 14.985], [7.515, 10.425, 9.764], [1.851, 8.677, 5.609], [5.116, 3.935, 20.146], [5.002, 2.988, 23.849], [5.326, 0.808, 15.867], [8.4, 3.894, 20.177], [1.556, 9.322, 20.159], [3.251, 1.84, 24.273], [2.841, 2.328, 16.8], [0.238, 2.787, 16.071], [3.249, 10.905, 22.746], [6.754, 10.904, 22.744], [3.202, 5.398, 20.61], [5.001, 4.241, 22.267], [3.275, 7.771, 17.027], [6.754, 9.531, 24.214], [10.252, 9.53, 24.225], [8.512, 9.493, 22.262], [6.714, 10.023, 17.618], [3.249, 7.092, 24.274], [3.337, 2.926, 20.045], [5.002, 1.516, 22.458], [10.249, 5.65, 22.75], [8.501, 6.769, 22.454], [6.752, 1.839, 24.272], [3.135, 10.68, 20.612], [8.413, 9.251, 20.172], [5.001, 8.238, 23.846], [4.794, 9.238, 16.832], [1.493, 9.492, 22.262], [8.504, 4.243, 22.265], [10.358, 10.728, 20.627], [6.818, 8.015, 20.303], [6.744, 2.884, 20.383], [1.5, 1.52, 22.457], [3.248, 5.652, 22.752], [5.0, 6.766, 22.459], [1.537, 4.069, 20.17], [6.756, 5.385, 20.566], [6.753, 4.28, 24.22], [1.536, 10.518, 18.434], [8.503, 1.519, 22.454], [9.153, 10.361, 18.57], [10.197, 8.124, 20.424], [1.5, 4.241, 22.27], [3.247, 9.532, 24.214], [6.751, 7.091, 24.273], [8.503, 2.986, 23.848], [6.751, 5.653, 22.749], [6.803, 6.548, 18.813], [5.002, 9.491, 22.262], [6.761, 10.515, 20.578], [3.272, 8.119, 20.177], [3.977, 1.321, 14.285], [5.23, 7.949, 18.444], [4.376, 10.378, 18.486], [10.178, 2.837, 20.575], [8.503, 8.238, 23.845], [10.331, 5.384, 20.634], [10.247, 4.278, 24.224], [3.151, 1.514, 18.584], [3.317, 6.617, 18.848], [1.498, 8.239, 23.847], [1.263, 2.547, 18.76], [10.248, 7.087, 24.275], [10.252, 10.9, 22.748], [10.251, 1.835, 24.275], [1.499, 6.767, 22.459], [5.112, 9.343, 20.118], [7.249, 3.011, 16.233], [8.696, 2.425, 18.556], [10.214, 6.638, 19.07], [3.251, 4.281, 24.225], [1.5, 2.986, 23.852], [10.214, 1.52, 19.136], [7.218, 6.198, 13.455], [5.778, 8.42, 15.282], [2.335, 7.572, 12.291], [5.118, 6.852, 11.948], [5.271, 2.385, 18.273], [8.347, 0.713, 16.137], [10.398, 9.461, 16.483], [8.488, 9.546, 16.88], [2.274, 4.427, 15.221], [1.27, 7.981, 18.482], [8.51, 8.184, 15.35], [9.047, 4.56, 14.74], [6.975, 6.195, 11.592], [10.188, 8.409, 14.466], [1.243, 7.806, 15.292], [4.973, 5.391, 18.685], [10.275, 7.783, 12.714], [6.478, 1.569, 17.108], [10.266, 10.201, 14.067], [6.281, 6.663, 15.078], [8.992, 2.939, 15.263], [1.742, 8.982, 16.81], [8.522, 7.919, 18.354], [8.938, 1.938, 13.633], [8.587, 5.371, 18.749], [6.879, 6.224, 16.721], [4.487, 3.287, 14.419]]}, "run_times": ["melt and quench of 2 cells with the learned potential PET-MAD, 64 runs (172 atoms): 2,460 to 5,323 s each on 4 vCPUs (AMD EPYC, Intel Xeon).", "r²SCAN relaxation, 128 runs (172 atoms): 103 to 619 s each on 16 vCPUs (AMD EPYC, Intel Xeon).", "HSE06 single point, 4 runs (172 atoms): 422 to 573 s each on 16 vCPUs (AMD EPYC)."]}